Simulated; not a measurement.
{"formula": "CsRb2H3", "space_group": "P-3m1", "property": "effective masses", "method": {"name": "r²SCAN+rVV10 without spin–orbit coupling or phonons, as the bare bands' conductivity masses, averaged over each edge's carriers at 300 K", "program": "The DFT code and BoltzTraP2 26.3.1", "known_error": "In our tests against HSE06 with spin–orbit coupling, r²SCAN's mean masses were 8% off for the electrons of 12 semiconductors and 13% off for the holes of nine, which were mostly too light."}, "notes": ["A carrier's mass is the harmonic mean over directions.", "The distance to the next band is the least at one k-point, among the states within 0.1 eV of the edge.", "The remaining notes are on the crystal's structure and ground state.", "The gap in r²SCAN+rVV10 is typically 20 to 30% too narrow, by our tests."], "structure": {"cell": {"a": 4.274, "c": 10.552}, "sites": [["Cs", "1a", 0, 0, 0], ["Rb", "2d", "1/3", "2/3", 0.3394], ["H", "1b", 0, 0, 0.5], ["H", "2d", "1/3", "2/3", 0.8196]], "relaxed_in": "r²SCAN+rVV10", "starting_structure": "a calculated one from the Open Quantum Materials Database"}, "values": {"electron_mass_mₑ": 0.52, "electron_masses_by_direction_mₑ": {"in the ab plane": 0.46, "along c": 0.68}, "electron_density_of_states_mass_mₑ": 1.1, "effective_density_of_conduction_states_at_300_K_per_cm3": 3e+19, "conduction_bottom_at": "L", "distance_to_the_next_conduction_band_eV": 0.97, "hole_mass_mₑ": 0.95, "hole_masses_by_direction_mₑ": {"in the ab plane": 1.1, "along c": 0.77}, "hole_density_of_states_mass_mₑ": 1.6, "effective_density_of_valence_states_at_300_K_per_cm3": 4.9e+19, "valence_top_at": "A", "distance_to_the_next_valence_band_eV": 0.42}, "ground_state": {"method": "r²SCAN+rVV10", "program": "dft", "energy_above_hull_meV_per_atom": 5, "magnetic_order": "none"}, "run_times": {"this_property": ["r²SCAN+rVV10 single point with band energies (6 atoms, 81 k-points, bands at 50 k-points): 8 s on 4 vCPUs (Intel Xeon).", "r²SCAN+rVV10 single point with band energies, 4 runs (6 atoms, 81 k-points): from 5 s (bands at 320 k-points) to 13 s (bands at 244 k-points) on 16 vCPUs (Intel Xeon), summing to 32 s.", "BoltzTraP2, band interpolation and Boltzmann transport (6 atoms, 4 bands, 501 irreducible k-points): 8 s on 4 vCPUs (AMD EPYC).", "Together these used 9.6 vCPU-minutes."]}}